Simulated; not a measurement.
{"formula": "Y3O", "space_group": "P6_322", "property": "altermagnetism and spin splitting", "method": {"name": "r²SCAN", "program": "dft", "known_error": "Its classing of a given order agreed with a second analysis for all 137 antiferromagnets in our tests, so it is as sure as the calculated order and structure."}, "notes": ["These values belong to the calculated collinear order, which may well not be the real one, and another order would have others.", "The remaining notes are on the crystal's structure and ground state.", "r²SCAN can give a metal moments that are too large, or that the real one lacks, and can choose the wrong order."], "structure": {"cell": {"a": 6.138, "c": 5.734}, "sites": [["Y", "6g", 0.3501, 0, 0], ["O", "2c", "1/3", "2/3", 0.25]], "relaxed_in": "r²SCAN", "starting_structure": "a calculated one from the Alexandria database"}, "values": {"is_altermagnet": false, "largest_spin_moment_within_a_sphere_μB": 0.14}, "ground_state": {"method": "r²SCAN", "program": "dft", "energy_above_hull_meV_per_atom": 94, "magnetic_order": "antiferromagnetic"}, "notes_on_the_results": {"notes": ["In the calculated order, spins are opposed in half of the Y–Y pairs at 3.41 Å and in none at 3.46 Å. The real crystal's pattern can be another.", "It isn't an altermagnet, since a translation takes one spin's atoms to the other's, which makes the two spins' bands the same at every k-point. None of the orders that were searched is one."]}}